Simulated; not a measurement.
{"formula": "PtTe5", "space_group": "P2/m", "property": "electric field gradients and quadrupole couplings", "method": {"name": "r²SCAN+rVV10", "program": "dft", "known_error": "These runs use's own PAW data, which differ from the ground state's."}, "notes": ["The gradients are for atoms at rest. Vzz is the tensor's principal value of largest size. A site's number counts its element's sites in the structure's order.", "Spin–orbit coupling is left out, which can move the gradients at and beside Pt and Te. In our tests it moved some heavy elements' by next to nothing, and Bi's in Bi₂Se₃ by over half.", "We haven't compared a gradient at Pt with measurement, so the known error doesn't cover it."], "caution": "Some of these results are doubtful; see the notes after them.", "values": {"sites": {"Pt": {"Vzz_1e21_V_per_m2": 2.43, "asymmetry": 0.55, "Vzz_axis": "at 74° to its shortest bond (to Te)"}, "Te1": {"Vzz_1e21_V_per_m2": -73.8, "asymmetry": 0.19}, "Te2": {"Vzz_1e21_V_per_m2": 18.0, "asymmetry": 0.1}, "Te3": {"Vzz_1e21_V_per_m2": 25.8, "asymmetry": 0.27}}}, "structure": {"cell": {"a": 5.139, "b": 4.115, "c": 8.27, "beta": 91.21}, "sites": [["Pt", "1a", 0, 0, 0], ["Te", "1f", 0, 0.5, 0.5], ["Te", "2m", 0.2623, 0, 0.288], ["Te", "2n", 0.2905, 0.5, 0.8847]], "relaxed_in": "r²SCAN+rVV10", "starting_structure": "a calculated one from the Alexandria database"}, "ground_state": {"method": "r²SCAN+rVV10", "program": "dft", "energy_above_hull_meV_per_atom": 39, "magnetic_order": "none"}, "notes_on_the_results": {"notes": ["At Pt, a coarser mesh of k-points changes the gradient by 10%.", "By Löwdin's projections in the DFT code, Pt's d orbitals hold 8.94 electrons, and dxy + dx²−y² − (dxz + dyz)/2 − dz² is −0.05, with z along the axis of Vzz. These counts move charge from anions to cations, so they compare only between sites with like neighbours, and to about 0.03 electron. A positive imbalance makes Vzz more positive, but uneven p orbitals, which aren't counted, often outweigh it.", "The gradient at Pt is what is left of large parts that cancel.", "At Te1, Te2 and Te3, a coarser mesh of k-points may change the gradient by up to a quarter, or by 0.04 × 10²¹ V/m² where it is small."]}, "run_times": {"this_property": ["r²SCAN+rVV10 single point with electric field gradients (6 atoms, 2,156 k-points): 1.8 min on 16 vCPUs (Intel Xeon).", "r²SCAN+rVV10 single point with electric field gradients on a coarser k-mesh as a check (6 atoms, 1,144 k-points): 2.3 min on 4 vCPUs (Intel Xeon).", "r²SCAN+rVV10 single point (6 atoms, 500 k-points): 11 s on 16 vCPUs (AMD EPYC).", "Together these used 42 vCPU-minutes."]}}